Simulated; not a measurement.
{"formula": "Mg5NiAu6", "space_group": "Immm", "property": "orbital make-up of the electronic states", "method": {"name": "r²SCAN, with Löwdin's projections of the states", "program": "our DFT code", "known_error": "In our tests on 61 crystals, our DFT code and VASP agreed within 0.05 eV on a centre and 1 point on a share nine times in ten, but another choice of orbitals often changes a share by 10 to 60% of itself, and typically moves a centre by 0.1 eV, or by 0.3 for an early metal's d and 0.7 for a metal's p."}, "notes": ["Our DFT code projects the states on free atoms' orbitals, made orthogonal by Löwdin's method, and our own script averages over energy, so counts and shares are approximate.", "A shell's centre is the mean energy of the middle 80% of its filled states, over all its element's atoms, and its marks are the means around their 10% and 90% points. Its count includes its share of the bonds, so a formally empty shell has one too.", "Energies are from the Fermi level, and states are counted down to −12 eV. A shell may have gaps between its marks, so its centre is a mean and needn't be a level. Weight in a distant band can pull a mark far out, and the centre too.", "Densities of states are of both spins, and are converged to about 5%, except beside narrow peaks and in dips. Those at the Fermi level are averaged over about 0.1 eV, so beside a steep edge they take in its tail.", "These states are calculated without spin–orbit coupling, which would split Au 5d."], "caution": "Some of these results are doubtful; see the notes after them.", "values": {"filled_shells": {"Ni 3d": {"electrons_per_atom": 9.0, "centre_eV": -1.04, "lower_mark_eV": -2.8, "upper_mark_eV": -0.5}, "Au 5d": {"electrons_per_atom": 9.8, "centre_eV": -5.03, "lower_mark_eV": -6.1, "upper_mark_eV": -3.7}}, "states_at_the_fermi_level_per_eV_per_atom": 0.34, "mean_states_per_eV_per_atom_in_ranges_from_the_fermi_level": {"−1.5 to 0 eV": 0.69, "−0.3 to 0 eV": 0.39, "0 to 0.3 eV": 0.3, "0 to 1.5 eV": 0.28}, "shares_at_the_fermi_level_percent": {"Ni 3d": 25, "Au 5d": 8, "the rest": 67}, "states_at_the_fermi_level_per_eV_per_atom_of_its_element": {"Ni 3d": 1.03, "Au 5d": 0.056}}, "structure": {"cell": {"a": 4.512, "b": 6.587, "c": 13.525}, "sites": [["Mg", "2a", 0, 0, 0], ["Mg", "4i", 0, 0, 0.3296], ["Mg", "4j", 0.5, 0, 0.1657], ["Ni", "2d", 0.5, 0, 0.5], ["Au", "4h", 0, 0.2351, 0.5], ["Au", "8l", 0, 0.259, 0.1602]], "relaxed_in": "r²SCAN", "starting_structure": "a calculated one from the Alexandria database"}, "ground_state": {"method": "r²SCAN", "program": "our DFT code", "energy_above_hull_meV_per_atom": 39, "magnetic_order": "none"}, "notes_on_the_results": {"notes": ["Within 1.5 eV of the Fermi level the density of states, per eV and atom and averaged over about 0.1 eV, is highest (1.38) at −1.00 eV. It stays above half of that from −1.23 to −0.63 eV. Within 1.5 eV of the Fermi level it is lowest (0.25) at the upper end of that range.", "The rest of the states lies in shells that aren't named, such as most elements' outer s, or in no orbital, as between the atoms. At the Fermi level it is so large that the named shells are a poor description. Most metals' empty p shells aren't projected on, so their neighbours' counts and shares take in part of that weight."]}, "run_times": {"this_property": ["Our DFT code, r²SCAN single point with density of states (12 atoms, 8×8×8 k-mesh, 15×15×15 k-mesh for the density of states): 1.7 min on 16 vCPUs (Intel Xeon)."]}}